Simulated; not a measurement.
{"formula": "YPdZn", "space_group": "Pnma", "property": "surface energy and work function", "of": {"face": "(2 1 0)", "termination": "Pd, with Y at 0.26 Å beneath it as cut"}, "method": {"name": "r²SCAN on a slab", "program": "dft", "known_error": "In our r²SCAN tests, work functions were 0.2 eV too low on average and up to 0.7 (37 faces of 16 crystals), and five elements' mean surface energies within 21% of measurement; compounds' are untested."}, "notes": ["The surface stress is rough: in our test on one face of a metal, it went from 0.8 to 1.9 N/m with the mesh and the thickness.", "The cut breaks 13.7 Y–Zn (3.13 to 3.50 Å), 9.2 Pd–Zn (2.64 to 2.71 Å), 9.2 Y–Pd (2.94 to 3.00 Å), 4.6 Y–Y (3.62 Å) and 2.3 Zn–Zn (3.03 Å) bonds per nm², for the two new faces together.", "The slab is bare and stoichiometric. A learned potential (PET-OMat) chose its cut and starting positions, from which r²SCAN relaxed it. A reconstruction may have been missed, and no other thickness was tried."], "structure": {"cell": {"a": 6.974, "b": 4.135, "c": 8.073}, "sites": [["Y", "4c", 0.0439, 0.25, 0.1908], ["Pd", "4c", 0.2552, 0.25, 0.8838], ["Zn", "4c", 0.1392, 0.25, 0.5656]], "relaxed_in": "r²SCAN", "starting_structure": "a calculated one from the Materials Project", "slab": {"atoms": 48, "thickness_A": 10.7, "surface_cell": {"a": 8.07, "b": 10.82, "gamma": 90.0}}}, "values": {"surface_energy_J_per_m2": 1.15, "work_function_eV": 3.67, "tensile_surface_stress_averaged_over_directions_N_per_m": 0.9, "outer_atoms_move_out_from_slab_middle_A": {"Pd": -0.19}}, "ground_state": {"method": "r²SCAN", "program": "dft", "energy_above_hull_meV_per_atom": 0, "magnetic_order": "none"}, "run_times": {"this_property": ["The learned potential PET-OMat, first guess at the structure, which DFT may not use (12 atoms): 14 s on 4 vCPUs (AMD EPYC).", "The learned potential PET-OMat, screening and relaxations of candidate slabs, 3 runs (at most 112 atoms): from 43 s (1 face) to 2.9 min (13 faces) on 16 vCPUs, summing to 4.5 min.", "r²SCAN relaxation in a fixed cell, 4 runs (cell with vacuum, 5 steps): from 32 s (24 atoms, 45 k-points) to 81 s (48 atoms, 20 k-points) on 16 vCPUs (AMD EPYC), summing to 3.8 min.", "r²SCAN single point, 7 runs: from 19 s (12 atoms, 980 k-points) to 56 s (24 atoms, 112 k-points, cell with vacuum) on 16 vCPUs (AMD EPYC), summing to 3.7 min.", "Together these used 3.2 vCPU-hours.", "These runs were for 4 cuts of its faces together."]}}